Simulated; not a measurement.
{"material": "amorphous Zr₀.₇Si₀.₃O₂ on 4H-SiC", "family": "amorphous insulators on GaN and silicon carbide", "design": {"channel": "4H-SiC", "host": "Zr", "guest": "Si", "share": 0.3, "nitrogen": 0}, "what": "one cell of amorphous Zr₀.₇Si₀.₃O₂", "formula": "Zr24O68Si10", "method": "Quenched from the melt with the learned potential PET-MAD, which also gave the vibrations, and relaxed with its cell in r²SCAN (our DFT code). The gap with vibrations is from one snapshot, so its difference from the gap at rest is noisy. A gap is at Γ. It passes over one filled level for every 20 anions, and up to as many empty ones that are spread over fewer than ten atoms. The optical permittivity is from r²SCAN in VASP.", "check_against_measurements": {"summary": "Barriers for holes were compared with 18 photoemission values from three groups, mostly of simple oxides on GaN. A change of insulator within one group's values was 0.63 eV off, against 1.03 eV for predicting no change, but among the metal oxides alone it was hardly better than predicting no change. Barriers for electrons failed the same check (1.6 eV off, no better than no change), and oxynitrides, the interface's own dipole and the other properties are unchecked.", "properties": {"barrier for holes": {"bar": "missed, with an error in a change of 0.63 eV, where 0.5 was allowed and predicting no change gives 1.03", "least_change_taken_as_resolved": "0.65 eV"}}, "failed": {"barrier for electrons": "an error in a change of 1.63 eV, against a bar of 0.50 and 1.60 for predicting no change"}}, "known_limit": "Against 12 measured cases on GaN and SiC, ten of this method's conduction edges were within about 0.8 eV, as often high as low. MgO's was about 3 eV too low, and that of an oxide of Al and Ti 1.5 eV too high. So a change in the barrier for electrons between insulators was no better than predicting none.", "caveats": ["By our own rule, a cell is partly crystallised if its cations' strongest Bragg peak is over half a perfect crystal's. Glassy ones have 0.15 to 0.4 of it, and some lie between.", "The hybrid's gaps of these glasses can miss those of real films by about 2 eV either way. Silica's is 9.9 eV against a measured 8.9 (Afanas'ev and Stesmans, 2000), and MgO's barriers on GaN are 2.3 eV for holes and 0.1 for electrons, against a measured 1.2 and 2.8 (Supardan and colleagues, 2019)."], "quench_ps": 13.8, "partly_crystallised": false, "density_g_cm3": 4.268, "optical_permittivity_zz": 3.705, "gap_ev": {"r2scan": 4.266, "hse06": 5.399, "dielectric_dependent_pbe0": 6.365, "dielectric_dependent_pbe0_with_vibrations": 5.91}, "cations": {"Si": {"anions_around": 4.1, "median_bond_angstrom": 1.632}, "Zr": {"anions_around": 6.5, "median_bond_angstrom": 2.147}}, "largest_force_left_ev_angstrom": 0.046, "structure_from_learned_potential": {"lattice_angstrom": [[11.193, 0.0, 0.0], [0.0, 11.193, 0.0], [0.0, 0.0, 11.193]], "sites_fractional": [["O", 0.5917, 0.2191, 0.8996], ["Si", 0.5988, 0.5305, 0.3762], ["Zr", 0.4391, 0.2774, 0.9589], ["O", 0.9012, 0.7328, 0.6043], ["Si", 0.9787, 0.6539, 0.5098], ["O", 0.0909, 0.8768, 0.6781], ["O", 0.7335, 0.7144, 0.1515], ["Si", 0.818, 0.9501, 0.8957], ["O", 0.9675, 0.7276, 0.3871], ["O", 0.6706, 0.6446, 0.8805], ["Zr", 0.948, 0.0477, 0.2465], ["O", 0.2615, 0.7284, 0.2672], ["O", 0.5078, 0.4556, 0.0217], ["O", 0.7889, 0.0929, 0.8888], ["O", 0.0212, 0.9656, 0.4357], ["Zr", 0.5459, 0.797, 0.8792], ["O", 0.3368, 0.3351, 0.583], ["O", 0.9326, 0.5163, 0.4917], ["Zr", 0.7175, 0.1776, 0.0464], ["O", 0.8817, 0.8801, 0.7809], ["O", 0.6959, 0.8847, 0.931], ["Zr", 0.4237, 0.1009, 0.2062], ["O", 0.3577, 0.9429, 0.1233], ["O", 0.782, 0.3098, 0.7014], ["O", 0.4927, 0.8186, 0.5181], ["O", 0.6279, 0.2281, 0.3315], ["O", 0.0303, 0.202, 0.3251], ["O", 0.4687, 0.0581, 0.5269], ["O", 0.7618, 0.8821, 0.4804], ["O", 0.4891, 0.6191, 0.4132], ["Zr", 0.1827, 0.5787, 0.1848], ["Zr", 0.1998, 0.4685, 0.567], ["Zr", 0.5153, 0.6643, 0.6107], ["O", 0.5777, 0.488, 0.2342], ["O", 0.3353, 0.6028, 0.594], ["O", 0.3877, 0.2086, 0.3469], ["O", 0.1474, 0.5378, 0.0162], ["Zr", 0.1131, 0.8325, 0.3229], ["O", 0.1175, 0.6462, 0.5547], ["Zr", 0.6209, 0.9478, 0.5739], ["O", 0.9428, 0.4061, 0.1863], ["O", 0.0945, 0.3297, 0.5096], ["O", 0.1785, 0.9492, 0.9462], ["O", 0.5842, 0.829, 0.2929], ["O", 0.9506, 0.6946, 0.898], ["Zr", 0.5034, 0.2438, 0.4696], ["Si", 0.3936, 0.2877, 0.7071], ["O", 0.2618, 0.8481, 0.4732], ["O", 0.5158, 0.7136, 0.0289], ["Zr", 0.0632, 0.8454, 0.8514], ["Si", 0.3394, 0.9828, 0.4963], ["O", 0.9621, 0.3966, 0.943], ["Zr", 0.7996, 0.6841, 0.7538], ["Zr", 0.9171, 0.9378, 0.5928], ["O", 0.3469, 0.5084, 0.1982], ["Zr", 0.0532, 0.5304, 0.8644], ["O", 0.7624, 0.0171, 0.6665], ["O", 0.0519, 0.7156, 0.1678], ["Zr", 0.6452, 0.5898, 0.0475], ["Zr", 0.7506, 0.7821, 0.3263], ["O", 0.9247, 0.9104, 0.9899], ["O", 0.3331, 0.9399, 0.6575], ["O", 0.169, 0.7044, 0.8115], ["O", 0.5496, 0.0166, 0.74], ["Zr", 0.9001, 0.7464, 0.0836], ["Si", 0.4603, 0.4357, 0.1593], ["O", 0.242, 0.0877, 0.5051], ["O", 0.7489, 0.3552, 0.0535], ["Si", 0.7439, 0.199, 0.4126], ["O", 0.109, 0.9671, 0.2186], ["Zr", 0.2467, 0.7575, 0.6561], ["Si", 0.3053, 0.9898, 0.9993], ["O", 0.3321, 0.1353, 0.0207], ["Si", 0.8793, 0.4223, 0.0573], ["Zr", 0.788, 0.4438, 0.5924], ["Zr", 0.4215, 0.7883, 0.3415], ["O", 0.385, 0.9702, 0.3485], ["O", 0.8382, 0.5628, 0.0488], ["O", 0.4354, 0.2939, 0.1448], ["O", 0.8871, 0.5313, 0.7305], ["Zr", 0.6861, 0.1704, 0.7347], ["O", 0.8751, 0.875, 0.2273], ["O", 0.6692, 0.1588, 0.5341], ["Zr", 0.0819, 0.1456, 0.4946], ["O", 0.3743, 0.3708, 0.8227], ["O", 0.5975, 0.4207, 0.4715], ["O", 0.3993, 0.9508, 0.887], ["O", 0.8679, 0.1333, 0.1177], ["Si", 0.4061, 0.0194, 0.7549], ["O", 0.1301, 0.4941, 0.3357], ["O", 0.4233, 0.7352, 0.7527], ["O", 0.3537, 0.1551, 0.7656], ["O", 0.5804, 0.0988, 0.1252], ["O", 0.5309, 0.2664, 0.668], ["O", 0.8215, 0.0893, 0.3693], ["O", 0.8268, 0.3176, 0.4421], ["Zr", 0.9919, 0.3796, 0.355], ["O", 0.9804, 0.0996, 0.6275], ["O", 0.7209, 0.6071, 0.3832], ["O", 0.1442, 0.4601, 0.727], ["O", 0.6744, 0.5748, 0.6434], ["O", 0.6425, 0.7931, 0.696]]}, "structure_after_r2scan": {"lattice_angstrom": [[11.089, -0.219, -0.445], [-0.219, 11.127, 0.112], [-0.445, 0.112, 11.242]], "sites_fractional": [["O", 0.6182, 0.2402, 0.8865], ["Si", 0.5826, 0.5338, 0.3729], ["Zr", 0.4581, 0.2569, 0.966], ["O", 0.8958, 0.7337, 0.6056], ["Si", 0.9703, 0.6577, 0.5161], ["O", 0.0957, 0.8783, 0.6861], ["O", 0.7366, 0.6937, 0.163], ["Si", 0.8353, 0.9506, 0.8967], ["O", 0.955, 0.7339, 0.3926], ["O", 0.6705, 0.634, 0.8781], ["Zr", 0.9448, 0.0526, 0.2508], ["O", 0.2507, 0.7272, 0.2693], ["O", 0.5064, 0.4424, 0.0236], ["O", 0.7941, 0.0891, 0.8841], ["O", 0.0081, 0.9765, 0.4381], ["Zr", 0.5576, 0.7841, 0.8789], ["O", 0.3277, 0.3288, 0.5894], ["O", 0.9244, 0.5182, 0.4923], ["Zr", 0.7334, 0.1894, 0.0335], ["O", 0.886, 0.8847, 0.7805], ["O", 0.7264, 0.8645, 0.9427], ["Zr", 0.4319, 0.1184, 0.2194], ["O", 0.3973, 0.9266, 0.1399], ["O", 0.7921, 0.3152, 0.6831], ["O", 0.4819, 0.8252, 0.5043], ["O", 0.5854, 0.2027, 0.323], ["O", 0.0224, 0.2094, 0.3312], ["O", 0.4711, 0.0552, 0.5274], ["O", 0.757, 0.8867, 0.4792], ["O", 0.4793, 0.6241, 0.4043], ["Zr", 0.1608, 0.5705, 0.1919], ["Zr", 0.1951, 0.4699, 0.5689], ["Zr", 0.5076, 0.6685, 0.5994], ["O", 0.562, 0.4889, 0.2333], ["O", 0.3322, 0.6026, 0.5919], ["O", 0.3618, 0.2125, 0.3444], ["O", 0.1339, 0.5555, 0.0182], ["Zr", 0.1095, 0.8304, 0.3289], ["O", 0.1115, 0.6502, 0.5623], ["Zr", 0.6237, 0.9478, 0.573], ["O", 0.9878, 0.4387, 0.1844], ["O", 0.0761, 0.3275, 0.5208], ["O", 0.2074, 0.9126, 0.9617], ["O", 0.5897, 0.8321, 0.2837], ["O", 0.9483, 0.6946, 0.8931], ["Zr", 0.485, 0.2423, 0.4744], ["Si", 0.3993, 0.2829, 0.7122], ["O", 0.2428, 0.8513, 0.4812], ["O", 0.5249, 0.6984, 0.024], ["Zr", 0.0709, 0.8379, 0.8564], ["Si", 0.3373, 0.9765, 0.4993], ["O", 0.9555, 0.3958, 0.9438], ["Zr", 0.7976, 0.6821, 0.7545], ["Zr", 0.9195, 0.9417, 0.597], ["O", 0.3299, 0.5098, 0.1824], ["Zr", 0.0494, 0.5292, 0.8555], ["O", 0.7714, 0.0282, 0.6579], ["O", 0.0361, 0.7132, 0.1787], ["Zr", 0.651, 0.5719, 0.0476], ["Zr", 0.7546, 0.7809, 0.3269], ["O", 0.9514, 0.9163, 0.9893], ["O", 0.3417, 0.9351, 0.664], ["O", 0.1675, 0.6964, 0.8102], ["O", 0.5642, 0.0137, 0.744], ["Zr", 0.8901, 0.7548, 0.0808], ["Si", 0.4406, 0.4365, 0.1506], ["O", 0.2505, 0.088, 0.5143], ["O", 0.7672, 0.3632, 0.0816], ["Si", 0.7222, 0.1985, 0.3951], ["O", 0.1058, 0.9714, 0.2324], ["Zr", 0.2439, 0.7576, 0.6623], ["Si", 0.3354, 0.9674, 0.0117], ["O", 0.3426, 0.1139, 0.028], ["Si", 0.8971, 0.4354, 0.0617], ["Zr", 0.7733, 0.4512, 0.5754], ["Zr", 0.4209, 0.8042, 0.3141], ["O", 0.3692, 0.9728, 0.3497], ["O", 0.8442, 0.5694, 0.0428], ["O", 0.4058, 0.2941, 0.1404], ["O", 0.8827, 0.5335, 0.7261], ["Zr", 0.6966, 0.177, 0.7287], ["O", 0.8657, 0.8794, 0.2192], ["O", 0.6659, 0.169, 0.5242], ["Zr", 0.0897, 0.1456, 0.5016], ["O", 0.3905, 0.3605, 0.8277], ["O", 0.5815, 0.4157, 0.4626], ["O", 0.4247, 0.9424, 0.898], ["O", 0.8871, 0.1356, 0.1061], ["Si", 0.4221, 0.0119, 0.7642], ["O", 0.1359, 0.4952, 0.3699], ["O", 0.4278, 0.7331, 0.7498], ["O", 0.3716, 0.1462, 0.7775], ["O", 0.5759, 0.1455, 0.0954], ["O", 0.5315, 0.2646, 0.6641], ["O", 0.7957, 0.0976, 0.3399], ["O", 0.8027, 0.3264, 0.4121], ["Zr", 0.9852, 0.3817, 0.364], ["O", 0.997, 0.1003, 0.6343], ["O", 0.7125, 0.6043, 0.3947], ["O", 0.1418, 0.4603, 0.729], ["O", 0.6621, 0.5724, 0.6376], ["O", 0.6443, 0.7935, 0.6915]]}, "run_times": ["r²SCAN and HSE06 on the channel's crystal in our DFT code (8 atoms): 8 s on 16 vCPUs (Intel Xeon).", "melt, quench and vibrations of the glass with PET-MAD, 6 runs (102 atoms): 1,764 to 1,959 s each on 4 vCPUs (AMD EPYC).", "r²SCAN relaxation of the glass in our DFT code, 6 runs (102 atoms): 129 to 312 s each on 16 vCPUs (AMD EPYC, Intel Xeon).", "levels of the glass in our DFT code, once with HSE06 and twice with dielectric-dependent PBE0, 6 runs (102 atoms): 191 to 314 s each on 16 vCPUs (AMD EPYC, Intel Xeon).", "melt and quench of the insulator on the channel with PET-MAD, 10 runs (279 atoms): 809 to 1,711 s each on 16 vCPUs (AMD EPYC, Intel Xeon).", "r²SCAN relaxation of the stack in our DFT code, 10 runs (375 atoms): 168 to 806 s each on 16 vCPUs (AMD EPYC, Intel Xeon)."]}